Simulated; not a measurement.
{"formula": "Hf2Se3S", "space_group": "P-3m1", "property": "band gap under pressure", "method": {"name": "r²SCAN+rVV10, from cells of slightly less and more volume with the shape and atoms relaxed, at 0 K", "program": "dft", "known_error": "In our tests of r²SCAN on nine mostly stiff crystals without moments, the gap's dE/d ln V was on average 1.0 eV from the measured one and its dE/dP 7 meV per GPa, though a soft crystal's error per GPa can be many times that."}, "notes": ["Its molecules, chains or layers are only weakly bound to one another, so the modulus, and any slope per GPa, is rough.", "The slopes leave out spin–orbit coupling, which can change them.", "The remaining notes are on the crystal's structure and ground state.", "With spin–orbit coupling a gap in r²SCAN+rVV10 is usually too narrow, so it needn't be nearer the real one than the gap without."], "caution": "Some of these results are doubtful; see the notes after them.", "structure": {"cell": {"a": 7.438, "c": 6.157}, "sites": [["Hf", "1a", 0, 0, 0], ["Hf", "3e", 0.5, 0, 0], ["Se", "6i", 0.1664, 0.8336, 0.2564], ["S", "2d", "1/3", "2/3", 0.7757]], "relaxed_in": "r²SCAN+rVV10", "starting_structure": "a calculated one from the Alexandria database"}, "values": {"gap_slope_with_pressure_meV_per_GPa": null, "gap_slope_with_log_volume_eV": null, "least_direct_gap_slope_with_log_volume_eV": 0.97, "hydrostatic_bulk_modulus_GPa": 28.3}, "ground_state": {"method": "r²SCAN+rVV10", "program": "dft", "energy_above_hull_meV_per_atom": 3, "band_gap_eV": 0.84, "band_gap_with_spin_orbit_eV": 0.68, "magnetic_order": "none"}, "notes_on_the_results": {"notes": ["With 2% less and more volume (steps of 0.02 in ln V), and the shape and atoms relaxed, the pressure changes by +0.63 and −0.50 GPa, which is a bulk modulus of 28.3 GPa. Each 1% of volume changes a by 0.14% and c by 0.73%.", "The r²SCAN+rVV10 gap changes by −86 meV when squeezed and by +38 meV when stretched. Those make no single slope. The squeezed side alone gives a dE/d ln V of 4.28 eV and the stretched side 1.90, and neither counts as a result.", "The least direct gap changes by −23 meV when squeezed and by +16 meV when stretched, so its dE/d ln V is 0.97 eV and its dE/dP is −34.4 meV per GPa.", "A slope of under 1 eV in the volume is within the method's error, so even its sign is unsure.", "The remaining notes are on the crystal's structure and ground state.", "At its size, the gap in r²SCAN+rVV10 is typically 20 to 40% too narrow, by our tests, and can be under half the real one."]}, "run_times": {"this_property": ["r²SCAN+rVV10 relaxation in a fixed cell, 5 runs (12 atoms, 150 k-points): from 8 s (3 steps) to 18 s (4 steps) on 16 vCPUs (AMD EPYC), summing to 63 s.", "r²SCAN+rVV10 single point with band energies, 3 runs (12 atoms, 5×5×5 k-mesh, bands at 33 k-points): 7 to 9 s each on 16 vCPUs (AMD EPYC), summing to 25 s.", "Together these used 23 vCPU-minutes."]}}